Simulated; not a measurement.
{"material": "amorphous La₀.₉Al₀.₁O₁.₅ on GaN", "family": "amorphous insulators on GaN and silicon carbide", "design": {"channel": "GaN", "host": "La", "guest": "Al", "share": 0.1, "nitrogen": 0}, "what": "one cell of amorphous La₀.₉Al₀.₁O₁.₅", "formula": "Al4La34O57", "method": "Quenched from the melt with the learned potential PET-MAD, which also gave the vibrations, and relaxed with its cell in r²SCAN (our DFT code). The gap with vibrations is from one snapshot, so its difference from the gap at rest is noisy. A gap is at Γ. It passes over one filled level for every 20 anions, and up to as many empty ones that are spread over fewer than ten atoms. The optical permittivity is from r²SCAN in VASP.", "check_against_measurements": {"summary": "Barriers for holes were compared with 18 photoemission values from three groups, mostly of simple oxides on GaN. A change of insulator within one group's values was 0.63 eV off, against 1.03 eV for predicting no change, but among the metal oxides alone it was hardly better than predicting no change. Barriers for electrons failed the same check (1.6 eV off, no better than no change), and oxynitrides, the interface's own dipole and the other properties are unchecked.", "properties": {"barrier for holes": {"bar": "missed, with an error in a change of 0.63 eV, where 0.5 was allowed and predicting no change gives 1.03", "least_change_taken_as_resolved": "0.65 eV"}}, "failed": {"barrier for electrons": "an error in a change of 1.63 eV, against a bar of 0.50 and 1.60 for predicting no change"}}, "known_limit": "Against 12 measured cases on GaN and SiC, ten of this method's conduction edges were within about 0.8 eV, as often high as low. MgO's was about 3 eV too low, and that of an oxide of Al and Ti 1.5 eV too high. So a change in the barrier for electrons between insulators was no better than predicting none.", "caveats": ["By our own rule, a cell is partly crystallised if its cations' strongest Bragg peak is over half a perfect crystal's. Glassy ones have 0.15 to 0.4 of it, and some lie between.", "The hybrid's gaps of these glasses can miss those of real films by about 2 eV either way. Silica's is 9.9 eV against a measured 8.9 (Afanas'ev and Stesmans, 2000), and MgO's barriers on GaN are 2.3 eV for holes and 0.1 for electrons, against a measured 1.2 and 2.8 (Supardan and colleagues, 2019)."], "quench_ps": 13.8, "partly_crystallised": false, "density_g_cm3": 5.768, "optical_permittivity_zz": 4.014, "gap_ev": {"r2scan": 3.43, "hse06": 4.414, "dielectric_dependent_pbe0": 5.147, "dielectric_dependent_pbe0_with_vibrations": 4.954}, "cations": {"Al": {"anions_around": 4.0, "median_bond_angstrom": 1.763}, "La": {"anions_around": 6.294, "median_bond_angstrom": 2.462}}, "largest_force_left_ev_angstrom": 0.054, "structure_from_learned_potential": {"lattice_angstrom": [[11.88, 0.0, 0.0], [0.0, 11.88, 0.0], [0.0, 0.0, 11.88]], "sites_fractional": [["O", 0.7159, 0.8296, 0.468], ["Al", 0.8951, 0.0895, 0.8618], ["La", 0.741, 0.3042, 0.9367], ["O", 0.9672, 0.6996, 0.5255], ["La", 0.0285, 0.0931, 0.4247], ["La", 0.0381, 0.3289, 0.8201], ["O", 0.9201, 0.3682, 0.9823], ["O", 0.5813, 0.251, 0.8275], ["La", 0.602, 0.0985, 0.1212], ["O", 0.1374, 0.7509, 0.7549], ["La", 0.9773, 0.7655, 0.9041], ["La", 0.552, 0.8037, 0.5853], ["La", 0.4891, 0.8549, 0.2943], ["O", 0.0927, 0.1887, 0.6113], ["O", 0.3074, 0.0685, 0.7402], ["La", 0.1933, 0.8689, 0.2233], ["O", 0.0079, 0.4538, 0.1898], ["La", 0.56, 0.413, 0.1741], ["La", 0.5994, 0.5904, 0.8062], ["O", 0.5223, 0.4522, 0.3779], ["O", 0.3777, 0.5047, 0.1566], ["O", 0.6514, 0.6145, 0.5955], ["O", 0.1167, 0.4771, 0.9532], ["O", 0.1641, 0.2815, 0.1549], ["La", 0.4534, 0.5254, 0.5587], ["O", 0.3523, 0.2266, 0.9613], ["La", 0.6915, 0.9056, 0.892], ["La", 0.3849, 0.2675, 0.7593], ["La", 0.8378, 0.2572, 0.5891], ["O", 0.6401, 0.275, 0.5948], ["O", 0.6795, 0.8814, 0.7022], ["La", 0.746, 0.6334, 0.0789], ["O", 0.7307, 0.4892, 0.2281], ["La", 0.3251, 0.0205, 0.5156], ["La", 0.1548, 0.7548, 0.5372], ["O", 0.3053, 0.8676, 0.408], ["La", 0.3119, 0.153, 0.2172], ["O", 0.2509, 0.5684, 0.5607], ["O", 0.9364, 0.6126, 0.021], ["La", 0.2804, 0.4023, 0.0193], ["O", 0.7019, 0.2721, 0.126], ["O", 0.8622, 0.2075, 0.7763], ["O", 0.3706, 0.3341, 0.5662], ["O", 0.4803, 0.689, 0.4269], ["La", 0.4517, 0.6687, 0.0515], ["La", 0.8281, 0.327, 0.2742], ["O", 0.835, 0.7038, 0.2626], ["O", 0.9816, 0.4038, 0.6492], ["O", 0.5407, 0.0026, 0.9617], ["O", 0.4371, 0.6735, 0.7026], ["O", 0.7977, 0.0839, 0.9724], ["La", 0.8491, 0.8852, 0.193], ["O", 0.493, 0.2349, 0.2323], ["La", 0.2577, 0.5955, 0.7705], ["La", 0.9736, 0.6014, 0.3393], ["O", 0.626, 0.4926, 0.993], ["O", 0.5173, 0.9872, 0.4736], ["O", 0.8413, 0.4896, 0.4418], ["O", 0.5036, 0.4362, 0.7265], ["O", 0.9016, 0.0605, 0.273], ["O", 0.863, 0.0561, 0.5423], ["O", 0.1172, 0.9485, 0.5531], ["O", 0.9205, 0.9565, 0.797], ["Al", 0.996, 0.4805, 0.0411], ["La", 0.1118, 0.0357, 0.7256], ["O", 0.1872, 0.4443, 0.35], ["La", 0.3158, 0.5961, 0.3211], ["Al", 0.1022, 0.3613, 0.2631], ["La", 0.6754, 0.618, 0.3772], ["O", 0.1504, 0.0484, 0.2846], ["La", 0.1747, 0.367, 0.5443], ["O", 0.2238, 0.3829, 0.7588], ["O", 0.3666, 0.5542, 0.9208], ["O", 0.4252, 0.9987, 0.1744], ["La", 0.3563, 0.0336, 0.9423], ["O", 0.0371, 0.1313, 0.898], ["O", 0.5847, 0.6859, 0.1999], ["La", 0.0417, 0.0956, 0.1028], ["O", 0.3295, 0.1695, 0.4089], ["O", 0.1416, 0.7037, 0.3366], ["O", 0.0182, 0.2853, 0.3608], ["La", 0.7103, 0.0277, 0.4193], ["O", 0.8163, 0.8162, 0.0139], ["O", 0.8568, 0.7095, 0.7662], ["Al", 0.6202, 0.3439, 0.7206], ["O", 0.738, 0.4273, 0.7556], ["O", 0.7235, 0.2239, 0.3942], ["La", 0.5132, 0.2631, 0.4346], ["O", 0.6629, 0.96, 0.2386], ["O", 0.6034, 0.7318, 0.9408], ["La", 0.8546, 0.857, 0.6208], ["O", 0.3435, 0.7488, 0.19], ["O", 0.0266, 0.8962, 0.1112], ["La", 0.8528, 0.5575, 0.6319], ["O", 0.2161, 0.027, 0.0662]]}, "structure_after_r2scan": {"lattice_angstrom": [[12.438, -0.255, 0.521], [-0.255, 11.834, 0.095], [0.521, 0.095, 11.259]], "sites_fractional": [["O", 0.8682, 0.9314, 0.4181], ["Al", 0.8894, 0.0998, 0.8702], ["La", 0.7424, 0.3075, 0.9258], ["O", 0.9803, 0.702, 0.526], ["La", 0.0123, 0.0844, 0.4229], ["La", 0.0473, 0.3292, 0.8229], ["O", 0.9029, 0.4176, 0.9575], ["O", 0.5378, 0.2224, 0.8852], ["La", 0.581, 0.0913, 0.123], ["O", 0.1534, 0.7649, 0.7561], ["La", 0.9893, 0.7949, 0.9392], ["La", 0.5746, 0.7628, 0.6362], ["La", 0.5102, 0.819, 0.3112], ["O", 0.1266, 0.2071, 0.6711], ["O", 0.3156, 0.0508, 0.7306], ["La", 0.2221, 0.891, 0.2053], ["O", 0.9783, 0.4219, 0.1833], ["La", 0.5554, 0.4145, 0.1747], ["La", 0.5629, 0.5186, 0.8034], ["O", 0.5448, 0.4453, 0.3906], ["O", 0.3628, 0.4297, 0.1896], ["O", 0.6766, 0.6024, 0.6214], ["O", 0.1246, 0.4824, 0.9645], ["O", 0.164, 0.2844, 0.1714], ["La", 0.4146, 0.5171, 0.5357], ["O", 0.2668, 0.2345, 0.8979], ["La", 0.7108, 0.8969, 0.8801], ["La", 0.307, 0.2541, 0.6763], ["La", 0.8387, 0.2884, 0.5926], ["O", 0.5964, 0.1558, 0.6294], ["O", 0.7172, 0.8981, 0.6623], ["La", 0.7572, 0.6247, 0.0774], ["O", 0.7338, 0.475, 0.22], ["La", 0.3704, 0.9753, 0.5472], ["La", 0.1585, 0.7693, 0.5253], ["O", 0.3203, 0.8612, 0.3969], ["La", 0.3142, 0.21, 0.2914], ["O", 0.2504, 0.598, 0.4968], ["O", 0.961, 0.6311, 0.068], ["La", 0.2819, 0.3885, 0.0144], ["O", 0.6877, 0.2597, 0.1222], ["O", 0.874, 0.2258, 0.7888], ["O", 0.3034, 0.3573, 0.4784], ["O", 0.5261, 0.6801, 0.4472], ["La", 0.4768, 0.7273, 0.0108], ["La", 0.8236, 0.2935, 0.2449], ["O", 0.8081, 0.7087, 0.2734], ["O", 0.9758, 0.4239, 0.6644], ["O", 0.5331, 0.9314, 0.9799], ["O", 0.4231, 0.6364, 0.6994], ["O", 0.7659, 0.0806, 0.9587], ["La", 0.8413, 0.9131, 0.2145], ["O", 0.5021, 0.2329, 0.2625], ["La", 0.2489, 0.6091, 0.8023], ["La", 0.9715, 0.6264, 0.3139], ["O", 0.6422, 0.4811, 0.9754], ["O", 0.5394, 0.9142, 0.5014], ["O", 0.8567, 0.5053, 0.4552], ["O", 0.4836, 0.3579, 0.6706], ["O", 0.9265, 0.1179, 0.2298], ["O", 0.8689, 0.1047, 0.5706], ["O", 0.0903, 0.9514, 0.575], ["O", 0.9257, 0.9667, 0.8133], ["Al", 0.9943, 0.4911, 0.041], ["La", 0.129, 0.0243, 0.7712], ["O", 0.1293, 0.4878, 0.32], ["La", 0.284, 0.5968, 0.2842], ["Al", 0.0761, 0.3618, 0.2648], ["La", 0.6938, 0.5762, 0.3976], ["O", 0.1696, 0.0598, 0.2922], ["La", 0.1323, 0.4202, 0.5256], ["O", 0.221, 0.438, 0.7154], ["O", 0.3849, 0.5569, 0.9369], ["O", 0.378, 0.081, 0.1364], ["La", 0.3768, 0.0688, 0.9299], ["O", 0.0161, 0.1421, 0.9202], ["O", 0.578, 0.6739, 0.1625], ["La", 0.0854, 0.1016, 0.0979], ["O", 0.3787, 0.1464, 0.4783], ["O", 0.1404, 0.7296, 0.3082], ["O", 0.0218, 0.29, 0.3977], ["La", 0.7066, 0.0299, 0.4942], ["O", 0.8094, 0.8174, 0.0249], ["O", 0.8836, 0.7304, 0.7838], ["Al", 0.5745, 0.2601, 0.7352], ["O", 0.69, 0.3581, 0.7319], ["O", 0.7312, 0.2346, 0.4211], ["La", 0.5431, 0.2607, 0.4582], ["O", 0.6481, 0.9713, 0.2623], ["O", 0.606, 0.7183, 0.8491], ["La", 0.9045, 0.8761, 0.6235], ["O", 0.3549, 0.7589, 0.1717], ["O", 0.019, 0.9018, 0.1236], ["La", 0.8649, 0.5803, 0.6549], ["O", 0.2047, 0.9809, 0.9729]]}, "run_times": ["r²SCAN and HSE06 on the channel's crystal in our DFT code (4 atoms): 11 s on 16 vCPUs (Intel Xeon).", "melt, quench and vibrations of the glass with PET-MAD, 6 runs (95 atoms): 807 to 944 s each on 4 vCPUs (Intel Xeon).", "r²SCAN relaxation of the glass in our DFT code, 6 runs (95 atoms): 131 to 1,472 s each on 16 vCPUs (AMD EPYC, Intel Xeon).", "levels of the glass in our DFT code, once with HSE06 and twice with dielectric-dependent PBE0, 6 runs (95 atoms): 270 to 1,296 s each on 16 vCPUs (AMD EPYC, Intel Xeon).", "melt and quench of the insulator on the channel with PET-MAD, 10 runs (277 atoms): 631 to 1,499 s each on 16 vCPUs (AMD EPYC, Intel Xeon).", "r²SCAN relaxation of the stack in our DFT code, 10 runs (367 atoms): 389 to 1,281 s each on 16 vCPUs (AMD EPYC, Intel Xeon)."]}